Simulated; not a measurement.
{"material": "amorphous Ge₄₁Se₅₉", "family": "infrared chalcogenide glasses", "design": {"base": "Ge", "second": "Se", "second_percent": 59, "third": null, "third_percent": 0, "fourth": null, "fourth_percent": 0}, "nominal_atomic_percent": {"Ge": 41.0, "Se": 59.0}, "method": "One cell of this glass, which learned potentials quenched from the melt and DFT then relaxed. One cell's values scatter about the glass's. The melts were cooled under a load, which was chosen to bring six trial glasses near their measured densities. So fast a quench leaves more disorder than a real glass has, and the composition may really crystallise or unmix. VASP then calculated the cells in r²SCAN+rVV10 at one k-point, without spin. A cell counts as relaxed if no force is over 0.15 eV/Å. A learned potential proposes how the ions follow a strain or a field, and directions in which it slides are pinned. That can leave one cell's modulus a fifth too high. The moduli are Voigt's averages, an upper bound. Neighbours are counted within 0.4 Å of the sum of their covalent radii but not across four-membered rings, and their means are over the atoms. The mean bond length averages each kind of bond's median. The formation energy is from the elements' crystals and molecules, whose runs had their own cutoff and k-meshes, with no correction. The electrons' responses are plain r²SCAN's. The spectrum is of independent electrons on a finer mesh, with the empty bands raised by HSE06's shift. Tauc's line is fitted where α is 100,000 to 400,000 per cm. The index is at 1550 nm, from that spectrum alone. The index leaves out the defects' absorption, below the Tauc gap or under 0.25 eV in r²SCAN. A nearly gapless cell's index can be a fifth from the others'.", "check_against_measurements": {"summary": "Against measurements on chalcogenide films and glasses, this method's mean error, and its root-mean-square error in a change, were: density 3% low and 4% (32 cases, and 1 with no value); Young's modulus 14% low and 20% (32 cases); index 7% high and 11% (18 cases); dielectric constant κ 4% high and 24% (8 cases, and 2 with no value); Tauc gap 22% low and 29% (27 cases). Over amorphous materials of all sorts, they were 1% high and 2% for 50 bond lengths, and 1% high and 13% for 53 coordination numbers. Between like materials the Tauc gap did no better than predicting no change. There were too few cases to judge dielectric constant κ. No formation energy or thermal conductivity was compared.", "properties": {"density": {"bar": "met", "least_change_taken_as_resolved": "10%"}, "Young's modulus": {"bar": "missed, with an error in a change of 20%, against a bar of 13% and 44% for predicting no change", "least_change_taken_as_resolved": "22%"}, "refractive index": {"bar": "missed, with an error in a change of 11%, against a bar of 3.5% and 22% for predicting no change", "least_change_taken_as_resolved": "13%"}, "mean bond length": {"bar": "missed, with an error in a change of 2.7% among films, against a bar of 2% and 22% for predicting no change", "least_change_taken_as_resolved": "4%"}, "mean coordination number": {"bar": "missed, with an error in a change of 13% (15% among films), against a bar of 10% and 69% for predicting no change", "least_change_taken_as_resolved": "17%"}}, "failed": {"Tauc gap, between like materials": "an error in a change of 29%, against a bar of 9% and 24% for predicting no change"}}, "atoms_in_the_cell": {"Ge": 41, "Se": 59}, "density_g_per_cm3": 4.5, "youngs_modulus_gpa": 22.442, "mean_coordination": 2.78, "mean_bond_length_angstrom": 2.425, "formation_energy_ev_per_atom": -0.172, "static_dielectric_constant": 13.344, "refractive_index": 2.821, "tauc_gap_ev": 1.389, "bulk_modulus_gpa": 17.984, "shear_modulus_gpa": 8.685, "electronic_dielectric_constant": 7.631, "hse06_gap_between_levels_at_gamma_ev": 1.592, "failures": [], "structure_from_the_learned_potential": {"cubic_cell_side_angstrom": 14.053, "positions_angstrom": {"Ge": [[5.39, 11.85, 3.507], [7.346, 10.341, 6.268], [0.348, 0.569, 7.44], [4.612, 3.337, 6.628], [13.4, 7.899, 10.019], [6.472, 11.91, 9.698], [8.002, 6.68, 6.514], [5.026, 6.365, 7.912], [11.572, 12.65, 11.355], [4.054, 8.324, 2.173], [3.357, 2.752, 0.682], [10.907, 8.005, 2.398], [5.183, 11.359, 13.908], [0.618, 10.247, 12.187], [7.006, 8.669, 9.703], [13.698, 4.449, 12.01], [1.238, 4.791, 8.709], [7.147, 7.945, 13.244], [13.994, 8.219, 4.9], [2.81, 8.922, 11.737], [5.837, 0.925, 13.305], [11.332, 6.016, 5.06], [13.092, 10.308, 1.864], [4.007, 8.985, 5.605], [4.058, 6.188, 13.738], [2.125, 10.458, 2.757], [6.566, 0.381, 6.397], [11.795, 4.796, 10.224], [1.845, 1.972, 5.154], [11.617, 11.628, 6.082], [13.592, 11.231, 8.857], [9.869, 2.876, 4.566], [9.791, 6.337, 12.659], [10.244, 0.88, 8.576], [0.146, 1.716, 2.017], [6.829, 1.381, 3.029], [13.383, 1.722, 9.417], [7.302, 0.977, 10.067], [11.853, 0.852, 0.415], [11.914, 4.446, 1.175], [8.595, 13.476, 5.05]], "Se": [[6.498, 9.559, 0.832], [11.296, 11.034, 8.545], [4.996, 6.025, 1.818], [5.422, 7.06, 11.955], [5.19, 14.034, 9.825], [2.585, 7.475, 4.513], [8.684, 14.049, 2.684], [10.706, 14.05, 6.039], [12.538, 9.173, 11.808], [8.964, 11.105, 4.743], [6.243, 8.781, 4.79], [0.975, 6.309, 10.848], [10.38, 4.943, 3.004], [3.407, 4.21, 12.737], [3.768, 12.246, 1.613], [4.03, 11.102, 11.915], [3.335, 11.224, 4.962], [8.216, 6.199, 0.384], [12.002, 6.372, 13.699], [8.626, 9.341, 7.975], [0.093, 1.041, 13.807], [5.672, 5.554, 5.791], [0.207, 12.316, 6.83], [0.298, 12.339, 10.837], [8.737, 13.121, 9.968], [7.176, 6.198, 8.959], [0.734, 9.202, 8.594], [5.909, 11.996, 7.167], [9.831, 4.743, 6.438], [0.092, 4.124, 1.964], [4.198, 8.609, 8.008], [8.238, 2.369, 8.411], [8.904, 8.532, 11.708], [2.698, 0.9, 7.126], [2.479, 7.953, 0.082], [7.373, 3.074, 4.544], [13.573, 7.984, 2.365], [0.032, 11.551, 3.587], [3.523, 0.841, 13.089], [9.522, 4.656, 11.021], [11.885, 1.053, 11.117], [11.63, 6.852, 8.937], [2.045, 0.8, 3.087], [3.807, 4.571, 8.897], [13.605, 5.759, 5.375], [7.287, 2.279, 12.02], [10.723, 8.264, 4.949], [6.091, 2.542, 1.091], [1.174, 2.861, 10.39], [6.957, 12.911, 13.592], [5.1, 0.242, 4.263], [0.438, 11.355, 0.24], [11.995, 3.296, 8.303], [13.583, 1.906, 5.657], [10.691, 2.882, 13.968], [10.798, 10.394, 1.668], [10.664, 13.104, 13.646], [12.145, 0.835, 2.774], [2.875, 4.044, 5.03]]}}, "structure_relaxed_by_dft": {"cubic_cell_side_angstrom": 14.125, "positions_angstrom": {"Ge": [[5.366, 11.928, 3.514], [7.336, 10.388, 6.303], [0.357, 0.522, 7.483], [4.629, 3.495, 6.771], [13.381, 7.826, 10.124], [6.552, 12.029, 9.535], [7.938, 6.673, 6.673], [5.042, 6.534, 7.986], [11.835, 12.596, 11.478], [4.146, 8.376, 2.112], [3.361, 2.775, 0.66], [11.084, 7.915, 2.216], [5.118, 11.437, 14.023], [0.699, 10.128, 12.167], [6.643, 9.416, 9.951], [13.6, 4.405, 12.181], [1.132, 4.852, 8.812], [7.293, 8.35, 13.221], [14.036, 8.353, 4.929], [2.948, 8.83, 11.777], [5.856, 0.902, 13.391], [11.295, 6.092, 5.007], [13.228, 10.295, 1.765], [3.946, 9.065, 5.599], [4.326, 6.202, 13.815], [2.151, 10.463, 2.758], [6.652, 0.484, 6.377], [11.711, 4.683, 10.399], [1.907, 1.942, 5.198], [11.679, 11.701, 6.136], [13.663, 11.182, 8.872], [9.918, 2.93, 4.6], [10.232, 6.856, 12.399], [10.33, 0.812, 8.637], [0.116, 1.528, 2.136], [6.839, 1.39, 3.041], [13.528, 1.667, 9.49], [7.376, 0.931, 10.146], [11.883, 0.748, 0.482], [12.051, 4.325, 1.235], [8.627, 13.541, 5.078]], "Se": [[6.304, 9.618, 0.925], [11.341, 11.161, 8.63], [5.094, 6.075, 1.89], [5.673, 7.082, 12.038], [5.243, 14.064, 9.935], [2.464, 7.567, 4.57], [8.675, 14.085, 2.696], [10.739, 0.004, 6.125], [12.611, 9.195, 11.894], [8.975, 11.172, 4.782], [6.2, 8.884, 4.765], [0.862, 6.26, 11.036], [10.404, 4.95, 2.937], [3.73, 4.192, 12.802], [3.711, 12.354, 1.622], [4.084, 11.058, 11.978], [3.303, 11.316, 4.954], [8.684, 6.892, 0.272], [12.362, 6.149, 13.829], [8.44, 9.505, 8.159], [0.07, 0.885, 13.986], [5.585, 5.708, 5.812], [0.165, 12.321, 6.843], [0.504, 12.242, 10.78], [8.746, 13.085, 10.027], [7.132, 6.17, 9.011], [0.606, 9.075, 8.593], [5.931, 12.158, 7.092], [9.848, 4.784, 6.437], [0.076, 3.919, 2.21], [4.137, 8.782, 7.981], [8.32, 2.289, 8.455], [8.42, 9.728, 11.695], [2.72, 0.78, 7.135], [2.624, 7.902, 0.018], [7.396, 3.068, 4.589], [13.774, 8.027, 2.379], [0.048, 11.603, 3.484], [3.547, 0.844, 13.123], [9.529, 4.71, 11.308], [12.116, 0.902, 11.226], [11.649, 6.715, 9.041], [2.074, 0.712, 3.156], [3.722, 4.799, 8.981], [13.566, 5.876, 5.395], [7.382, 2.208, 12.116], [10.642, 8.308, 4.746], [6.09, 2.549, 1.101], [1.287, 2.811, 10.312], [6.93, 12.939, 13.715], [5.123, 0.263, 4.289], [0.54, 11.284, 0.139], [11.967, 3.166, 8.446], [13.718, 1.967, 5.74], [10.817, 2.797, 14.045], [10.931, 10.279, 1.449], [10.706, 13.118, 13.667], [12.149, 0.682, 2.853], [2.949, 4.006, 5.032]]}}, "run_times": ["melt and quench on a learned NEP in LAMMPS, and an anneal on PET-MAD-S 1.6, 6 runs (100 atoms): 1,104 to 1,152 s each on 4 vCPUs (AMD EPYC).", "r²SCAN+rVV10 relaxation in VASP, 6 runs (100 atoms): 402 to 2,076 s each on 16 vCPUs (AMD EPYC, Intel Xeon).", "r²SCAN response to a field in VASP, 4 runs (100 atoms): 1,313 to 1,705 s each on 16 vCPUs (AMD EPYC).", "r²SCAN+rVV10 force constants in VASP, 4 runs (100 atoms): 468 to 787 s each on 16 vCPUs (AMD EPYC).", "r²SCAN+rVV10 elastic constants in VASP, 6 runs (100 atoms): 638 to 1,880 s each on 16 vCPUs (AMD EPYC, Intel Xeon).", "HSE06 levels in VASP, 4 runs (100 atoms): 142 to 211 s each on 16 vCPUs (AMD EPYC).", "r²SCAN optical spectrum in VASP, 4 runs (100 atoms): 346 to 645 s each on 16 vCPUs (AMD EPYC, Intel Xeon)."]}